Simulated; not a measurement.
{"material": "AlN with B on 16.7% of the cation sites, as a (0001) film at +1% biaxial strain", "series": ["AlN with 8 X on cation sites, in a cell of 48 formula units, as a film at +1% strain: the element X changes", "AlN with n B on cation sites, in a cell of 48 formula units, as a film at +1% strain: the number n changes", "AlN with 8 B on cation sites, in a cell of 48 formula units, as a film: the strain changes", "Wurtzites with 8 B on cation sites, in a cell of 48 formula units, as a film at +1% strain: the host changes"], "method": "Plane-wave PAW DFT in our DFT code, with static nuclei, in a neutral periodic cell of 48 formula units, Al40B8N48. Structures were searched with the learned potential PET-MAD, which also proposed the steps, and relaxed on r²SCAN+rVV10's forces at the k-point (¼, ¼, ¼). Values in r²SCAN, PBEsol and LDA are each relaxed again in that functional, on its own lattice, and HSE06's are single points on the r²SCAN+rVV10 structures. Energies, gaps and charges are taken on four k-points that include Γ, after a search for lower electronic states, which also tries spin in the main method, and in the others if the gap is narrow. A gap is between the last filled and the first empty level there, a defect's included. The smooth cutoff is centred at 570 eV, or 510 eV in HSE06. The film is a bulk cell with no surfaces, whose plane is held at this strain from the same composition's stress-free wurtzite phase (positive is tensile). Its height is free. The cations are in one fixed quasi-random arrangement. Coordinations are Hoppe's effective ones, with their weighted bond lengths. The dopants' and vacancies' sites aren't searched again in the reversed state, so it can differ in energy. Uniform reversal is a climbing elastic band on which the columns of atoms along c are held in step. The atoms are otherwise free. A barrier is its top over the starting state. That top wasn't tested for a second unstable direction, so a lower way may lie beside it. The polarisation is half the charge that a reversal moves along c, by Berry phases. Those phases, and the images' and the reversed state's energies, are at (¼, ¼, ¼). The steepest slope is the field along c at which the band's own path would run downhill throughout. Nothing is relaxed in a field, so it only estimates the intrinsic coercive field. Real films switch by nuclei and moving walls, at lower fields. The free path holds no atoms, and its barrier depends on the cell's size. It was searched with PET-MAD, on which its way between the saddles rests. The other methods have only the saddle that is highest in the main one.", "known_errors": ["The checks against measurements give mean differences, for r²SCAN+rVV10 unless another method is named. Our marks were set beforehand. A value's is in brackets, and changes between compositions or stresses have to be within 50% of their size, with 80% going the right way.", "The polarisation, against the remanent one of AlScN, AlBN, AlYN, AlGdN, GaScN and ZnMgO films: 7% off on 15 values (mark 10%); the changes are 37% off; 6 of 6 go the right way. This met our marks.", "The steepest slope of a uniform reversal's energy against its polarisation, in stress-free cells, against alloy films' coercive fields: 4.0 times as large on 9 values (mark 50%). This missed our marks. In clamped AlScN it's 6 times. Films switch by nuclei and moving walls.", "That slope's relative changes, against those of coercive fields: the changes are 39% off; 12 of 14 go the right way. This met our marks.", "Barriers have no measured values. Other dopants weren't checked, nor the effects of vacancies.", "VASP's r²SCAN+rVV10 differs by 1% on 6 barriers (of 228 meV per formula unit on average).", "In undoped crystals, on 24 barriers (of 409 meV per formula unit on average), the differences from the RPA are 3% for r²SCAN+rVV10, 4% for r²SCAN, 8% for PBEsol, 4% for LDA and 2% for HSE06.", "The free path is searched twice, the second time harder, and the lower sound one is kept. ", "Our DFT code warns that the Berry phases' mesh is coarse, but 2×2×4 k-points changed 7 polarisations by 0.2% at most.", "Another quasi-random arrangement of the dopants changed 12 uniform barriers by 4% on average, and 19 meV per formula unit at most."], "starting_state": {"r²SCAN+rVV10": {"a_A": 3.048, "c_A": 4.814, "c_over_a": 1.579, "mean_u": 0.3835, "least_and_most_buckling_of_a_column_A": [0.49, 0.77], "volume_per_cation_site_A3": 19.37, "by_element": {"Al": {"coordination": 4.0, "bond_A": 1.886, "bader_charge_e": 2.5}, "B": {"coordination": 3.9, "bond_A": 1.656, "bader_charge_e": 2.18}, "N": {"coordination": 3.7, "bond_A": 1.823, "bader_charge_e": -2.44}}, "mean_stress_in_the_plane_GPa": 4.9}, "gap_eV": {"r²SCAN+rVV10": 4.82, "HSE06": 5.59}}, "uniform_reversal": {"by the layered hexagonal structure": {"motion": "Each buckled layer flattens, and buckles the other way.", "barrier_meV_per_formula_unit": {"r²SCAN+rVV10": 326.9, "r²SCAN": 324.2, "PBEsol": 312.5, "LDA": 324.6, "HSE06": 324.5}, "polarisation_uC_per_cm2": {"r²SCAN+rVV10": 138.8, "r²SCAN": 138.6, "PBEsol": 137.4, "LDA": 139.6}, "steepest_slope_as_a_field_there_and_back_MV_per_cm": {"r²SCAN+rVV10": [35.0, 34.5], "r²SCAN": [35.3, 34.6], "PBEsol": [33.2, 32.8], "LDA": [34.7, 34.4]}, "reversed_state's_energy_meV_per_formula_unit": {"r²SCAN+rVV10": 1.6, "r²SCAN": 1.6, "PBEsol": 1.4, "LDA": 1.4}, "r²SCAN+rVV10": {"anions'_mean_travel_against_the_cations_A": 1.121, "effective_charge_of_an_anion_over_that_travel_e": -2.99, "images": {"charge_switched_uC_per_cm2": [0.0, 3.2, 11.1, 27.7, 55.8, 94.7, 138.3, 180.5, 218.7, 248.0, 265.5, 274.3, 277.6], "energy_meV_per_formula_unit": [0.0, 4.4, 28.4, 95.3, 205.5, 298.4, 327.4, 300.3, 214.6, 103.7, 33.4, 6.3, 1.6], "largest_force_left_eV_per_A": 0.06}}, "top": {"r²SCAN+rVV10": {"a_A": 3.048, "c_A": 4.68, "c_over_a": 1.535, "mean_u": 0.4996, "least_and_most_buckling_of_a_column_A": [-0.01, 0.01], "volume_per_cation_site_A3": 18.83, "by_element": {"Al": {"coordination": 3.6, "bond_A": 1.845, "bader_charge_e": 2.52}, "B": {"coordination": 2.9, "bond_A": 1.507, "bader_charge_e": 2.27}, "N": {"coordination": 2.9, "bond_A": 1.725, "bader_charge_e": -2.47}}, "mean_stress_in_the_plane_GPa": -10.9}, "gap_eV": {"r²SCAN+rVV10": 3.66, "HSE06": 4.37}}}}, "lowest_free_path_found": {"search": "PET-MAD relaxed 10 paths, towards 1 reversed state. The one that was kept, by its r²SCAN+rVV10 top, began as the route by the layered hexagonal structure, taken by single columns. It has 21 high summits in PET-MAD, of which r²SCAN+rVV10 refined 1.", "barrier_meV_per_formula_unit": {"r²SCAN+rVV10": 77.4, "r²SCAN": 72.9, "PBEsol": 77.2, "LDA": 81.6, "HSE06": 73.9}, "r²SCAN+rVV10": {"barrier_eV_per_cell": 3.72, "barrier_over_the_lowest_uniform_one": 0.24, "columns_at_the_top": {"under a fifth of the way": 8, "on their way": 1, "over four fifths of the way": 15}}, "top": {"r²SCAN+rVV10": {"a_A": 3.048, "c_A": 4.898, "c_over_a": 1.607, "mean_u": 0.5348, "least_and_most_buckling_of_a_column_A": [-0.81, 0.78], "volume_per_cation_site_A3": 19.71, "by_element": {"Al": {"coordination": 3.9, "bond_A": 1.878, "bader_charge_e": 2.5}, "B": {"coordination": 3.8, "bond_A": 1.627, "bader_charge_e": 2.21}, "N": {"coordination": 3.5, "bond_A": 1.804, "bader_charge_e": -2.45}}, "mean_stress_in_the_plane_GPa": 2.6}, "gap_eV": {"r²SCAN+rVV10": 4.27, "HSE06": 5.01}}}, "changes": {"from": "AlN with B on 16.7% of the cation sites, as a (0001) film at 0% biaxial strain", "the barrier to uniform reversal by the layered hexagonal structure, in meV per formula unit": {"r²SCAN+rVV10": -37.5, "r²SCAN": -34.8, "PBEsol": -39.2, "LDA": -42.0, "HSE06": -36.4, "methods_agree_on_the_sign": "yes"}, "the barrier on the lowest free path found, in meV per formula unit": {"r²SCAN+rVV10": -4.2, "r²SCAN": -5.0, "PBEsol": -2.3, "LDA": -1.7, "HSE06": -4.0, "methods_agree_on_the_sign": "too close to tell"}, "the polarisation that reverses by the layered hexagonal structure, in μC/cm²": {"r²SCAN+rVV10": -4.5, "r²SCAN": -4.4, "PBEsol": -4.8, "LDA": -4.9, "methods_agree_on_the_sign": "yes"}}, "r²SCAN+rVV10_structure_at_the_top_by_the_layered_hexagonal_structure": {"cell_A": [[9.145, 0.0, 0.0], [0.0, 10.56, 0.0], [0.0, 0.0, 9.36]], "fractional_positions": {"Al": "0.9884 0.9995 0.9830; 0.1621 0.2554 0.9812; 0.9886 0.1789 0.2247; 0.1635 0.4271 0.2126; 0.0137 0.9983 0.4580; 0.1764 0.2476 0.4613; 0.0060 0.1623 0.7163; 0.1851 0.4258 0.7282; 0.9929 0.5013 0.9560; 0.1704 0.7433 0.9995; 0.9858 0.6605 0.2239; 0.1725 0.9138 0.2009; 0.0087 0.5005 0.4859; 0.1850 0.7432 0.4422; 0.0175 0.6725 0.7177; 0.1770 0.9072 0.7412; 0.3446 0.9974 0.9726; 0.5093 0.2465 0.0015; 0.3313 0.1590 0.2002; 0.5034 0.4314 0.2196; 0.4804 0.2534 0.4455; 0.3353 0.1757 0.7469; 0.3433 0.5045 0.9802; 0.5112 0.7551 0.9550; 0.5044 0.9017 0.2275; 0.4841 0.7383 0.4877; 0.4918 0.9165 0.7111; 0.8238 0.2420 0.9462; 0.6696 0.1745 0.2484; 0.6526 0.0015 0.4695; 0.8336 0.2578 0.4919; 0.6478 0.1749 0.6938; 0.8290 0.4163 0.7179; 0.6656 0.4969 0.9523; 0.8276 0.7584 0.9528; 0.8224 0.9100 0.2470; 0.6507 0.4982 0.4916; 0.8315 0.7444 0.4881; 0.6590 0.6630 0.7192; 0.8313 0.9238 0.6934", "B": "0.3298 0.9934 0.4685; 0.4926 0.4266 0.7281; 0.3501 0.6585 0.1952; 0.3334 0.5004 0.4609; 0.3427 0.6635 0.7469; 0.6678 0.9993 0.9707; 0.8290 0.4281 0.2229; 0.6687 0.6552 0.2218", "N": "0.9963 0.9968 0.2249; 0.1686 0.2542 0.2243; 0.9989 0.1705 0.4585; 0.1930 0.4242 0.4686; 0.0085 0.9935 0.7156; 0.1667 0.2564 0.7177; 0.9958 0.1681 0.9821; 0.1662 0.4239 0.9724; 0.9747 0.4875 0.2236; 0.1927 0.7368 0.2168; 0.0051 0.6708 0.4521; 0.1928 0.9195 0.4641; 0.0084 0.5044 0.7179; 0.1995 0.7339 0.7243; 0.9935 0.6704 0.9894; 0.1599 0.9130 0.9776; 0.3434 0.9910 0.1833; 0.4954 0.2520 0.2264; 0.3324 0.1352 0.4691; 0.4724 0.4279 0.4389; 0.3353 0.0057 0.7573; 0.4892 0.2839 0.7196; 0.3333 0.1728 0.9777; 0.5093 0.4142 0.0072; 0.3299 0.5221 0.1931; 0.5103 0.7199 0.2193; 0.3321 0.6347 0.4686; 0.4676 0.9151 0.4684; 0.3595 0.5121 0.7494; 0.4767 0.7437 0.7231; 0.3434 0.6753 0.9731; 0.5322 0.9249 0.9696; 0.6607 0.0034 0.2590; 0.8227 0.2851 0.2220; 0.6585 0.1802 0.4713; 0.8314 0.4259 0.5079; 0.6567 0.0026 0.6804; 0.8305 0.2398 0.7157; 0.6637 0.1405 0.9706; 0.8305 0.4115 0.9321; 0.6898 0.5126 0.2264; 0.7995 0.7383 0.2231; 0.6603 0.6681 0.5090; 0.8370 0.9155 0.4700; 0.6368 0.4859 0.7164; 0.8421 0.7521 0.7173; 0.6704 0.6629 0.9319; 0.8081 0.9299 0.9701"}}, "run_times": ["one route's r²SCAN+rVV10 relaxations and elastic bands in our DFT code, with starts and steps from PET-MAD (96 atoms): 647 s on 8 vCPUs (AMD EPYC).", "a search for paths with PET-MAD, and its r²SCAN+rVV10 saddles in our DFT code, 2 runs (96 atoms): 2,338 to 5,742 s each on 16 vCPUs (AMD EPYC).", "r²SCAN+rVV10 single points in our DFT code, with a search for lower electronic states and Bader charges (96 atoms): 130 s on 16 vCPUs (AMD EPYC).", "the phases, bands and saddle relaxed again in r²SCAN, in our DFT code, with steps from PET-MAD (96 atoms): 496 s on 8 vCPUs (AMD EPYC).", "r²SCAN single points in our DFT code, with a search for lower electronic states (96 atoms): 37 s on 16 vCPUs (AMD EPYC).", "the phases, bands and saddle relaxed again in PBEsol, in our DFT code, with steps from PET-MAD (96 atoms): 456 s on 8 vCPUs (AMD EPYC).", "PBEsol single points in our DFT code, with a search for lower electronic states (96 atoms): 25 s on 16 vCPUs (AMD EPYC).", "the phases, bands and saddle relaxed again in LDA, in our DFT code, with steps from PET-MAD (96 atoms): 369 s on 8 vCPUs (AMD EPYC).", "LDA single points in our DFT code, with a search for lower electronic states (96 atoms): 13 s on 16 vCPUs (AMD EPYC).", "HSE06 single points in our DFT code, with a search for lower electronic states (96 atoms): 23 s on one H200.", "r²SCAN+rVV10 single points in our DFT code, with a search for lower electronic states and Berry phases (96 atoms): 60 s on 16 vCPUs (AMD EPYC).", "r²SCAN single points in our DFT code, with a search for lower electronic states and Berry phases (96 atoms): 82 s on 16 vCPUs (AMD EPYC).", "PBEsol single points in our DFT code, with a search for lower electronic states and Berry phases (96 atoms): 55 s on 16 vCPUs (AMD EPYC).", "LDA single points in our DFT code, with a search for lower electronic states and Berry phases (96 atoms): 45 s on 16 vCPUs (AMD EPYC)."]}